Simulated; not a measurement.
{"formula": "Zn8As5P", "space_group": "F-43m", "property": "Bader charges", "method": {"name": "r²SCAN, with Bader's analysis of the density", "program": "our DFT code", "known_error": "In our tests on over 100 crystals, our DFT code's and VASP's mean charges of an element differed by 0.01 e in the median, and by about 0.3 e at most, in perchlorates, where our DFT code's match a calculation with all the electrons."}, "notes": ["Sites are numbered by element in the order of the structure's list, and are given only where an element's atoms differ by 0.05 e or more.", "A Bader charge is not an oxidation state: in a salt it's usually smaller, and in an alloy it also counts how the atoms share the space.", "Our own script averages the atoms' charges, and gives any maximum of the density on a bond between two like atoms of a non-metal or metalloid to those atoms.", "Electrons between the atoms, as in an electride, count as an atom's unless the density has a maximum there."], "structure": {"cell": {"a": 10.421}, "sites": [["Zn", "16e", 0.3785, 0.3785, 0.3785], ["Zn", "16e", 0.867, 0.867, 0.867], ["As", "4a", 0, 0, 0], ["As", "16e", 0.6235, 0.6235, 0.6235], ["P", "4c", 0.25, 0.25, 0.25]], "relaxed_in": "r²SCAN", "starting_structure": "a calculated one from the Alexandria database"}, "values": {"mean_charges_e": {"Zn": 0.61, "As": -0.8, "P": -0.83}, "charges_of_unlike_sites_e": {"As1": -0.73, "As2": -0.82}, "mean_basin_volumes_Å3": {"Zn": 15.8, "As": 25.8, "P": 27.9}}, "ground_state": {"method": "r²SCAN", "program": "our DFT code", "energy_above_hull_meV_per_atom": 91, "magnetic_order": "none"}, "run_times": {"this_property": ["Our DFT code, r²SCAN single point with Bader charges (14 atoms, 7×7×7 k-mesh): 43 s on 4 vCPUs (Intel Xeon)."]}}